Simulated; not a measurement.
{"material": "an amorphous solid of 58.1% CaO, 27.1% Al₂O₃, 7.9% SiO₂, 6.9% MgO by moles", "nominal_atomic_percent": {"Al": 18.74, "Ca": 20.09, "Mg": 2.39, "O": 56.05, "Si": 2.73}, "how_its_cells_were_made": "The learned potential PET-MAD-S 1.6 cooled 6 melts of about 99 atoms (starting temperature 3300 to 3800 K) at 72 to 84 K/ps, with its pressure corrected to DFT's, to 45% of their starting temperature, and then to 300 K in a few ps. VASP, in r²SCAN+rVV10 without spin, then relaxed each glass's atoms and volume at 0 K. Springs kept the hot anions from pairing. So fast a quench leaves more disorder than a real glass has, and the composition may really crystallise or unmix.", "cell": "Number 1 of 6. One cell's values scatter about the glass's.", "atoms_in_the_cell": {"Al": 18, "Ca": 20, "Mg": 2, "O": 55, "Si": 3}, "structure": {"method": "A learned potential's quench, last relaxed in r²SCAN+rVV10 by our DFT code.", "cubic_cell_side_angstrom": 11.093, "positions_angstrom": {"Al": [[1.37, 6.35, 6.17], [7.34, 4.43, 1.77], [7.74, 4.05, 4.73], [6.04, 9.8, 0.0], [1.38, 8.44, 10.37], [7.57, 10.43, 6.69], [9.83, 3.58, 9.28], [4.13, 9.27, 8.82], [4.24, 3.73, 1.82], [5.5, 9.72, 4.27], [2.95, 6.36, 8.96], [9.96, 0.35, 4.71], [0.05, 6.18, 9.11], [1.78, 2.87, 8.58], [8.44, 2.36, 6.59], [1.62, 10.63, 8.5], [1.51, 4.15, 3.57], [2.89, 2.42, 5.56]], "Ca": [[10.12, 8.68, 6.52], [10.17, 0.68, 8.4], [2.03, 10.04, 5.68], [3.4, 0.85, 3.16], [8.59, 8.85, 3.68], [10.08, 6.0, 3.56], [6.49, 7.35, 5.77], [9.96, 2.68, 1.62], [1.99, 5.85, 1.16], [4.42, 4.8, 6.86], [5.69, 7.01, 1.97], [7.17, 5.0, 9.76], [0.4, 9.62, 2.22], [3.09, 0.69, 10.99], [5.5, 1.21, 5.72], [7.33, 1.69, 10.19], [8.92, 5.7, 6.99], [9.09, 7.36, 0.14], [7.19, 1.13, 2.43], [0.17, 3.34, 6.1]], "Mg": [[3.25, 8.89, 1.61], [4.87, 4.8, 4.21]], "O": [[3.02, 3.02, 9.81], [8.03, 9.12, 7.78], [5.73, 4.42, 2.51], [0.92, 5.19, 4.92], [8.45, 3.39, 8.17], [6.43, 8.33, 3.71], [8.9, 7.21, 5.24], [9.46, 0.95, 3.11], [6.07, 10.01, 5.93], [4.0, 4.77, 0.43], [4.4, 3.23, 5.23], [1.31, 1.23, 8.71], [5.7, 3.28, 9.93], [0.37, 4.46, 2.27], [7.69, 0.9, 7.5], [3.27, 0.77, 5.46], [4.32, 6.5, 5.06], [7.32, 2.38, 5.16], [0.1, 10.2, 4.42], [9.83, 7.87, 2.17], [5.55, 0.21, 3.6], [4.79, 10.42, 9.97], [1.49, 10.16, 10.17], [0.23, 3.71, 8.4], [7.36, 6.66, 8.29], [10.92, 7.79, 9.82], [1.86, 7.67, 5.08], [3.83, 9.13, 4.4], [4.37, 5.3, 9.08], [3.36, 7.21, 2.73], [7.08, 11.09, 0.51], [4.07, 2.08, 1.45], [1.58, 2.6, 4.37], [9.66, 5.32, 9.71], [3.01, 8.0, 9.55], [7.38, 5.86, 0.76], [2.68, 6.17, 7.27], [3.12, 4.46, 2.97], [11.08, 6.52, 7.31], [6.54, 5.11, 5.44], [5.1, 8.86, 1.1], [1.59, 8.04, 0.94], [1.59, 5.76, 9.88], [2.45, 3.25, 7.02], [8.76, 10.31, 5.42], [0.31, 10.14, 7.48], [10.0, 1.48, 6.16], [5.46, 8.35, 8.14], [9.75, 2.18, 10.3], [2.39, 10.62, 1.8], [9.19, 3.98, 5.72], [8.4, 4.5, 3.16], [7.14, 8.56, 10.25], [7.75, 2.93, 1.02], [3.07, 10.09, 7.74]], "Si": [[4.27, 4.0, 10.1], [6.98, 8.19, 8.67], [3.33, 7.56, 4.31]]}}, "density": {"method": "The volume that VASP's r²SCAN+rVV10 gave after the learned potential's quench.", "known_error": "It was 4% from the measured density (root mean square) in 45 oxide glasses and dense films.", "g_per_cm3": 2.8}, "thermal_conductivity": {"method": "Calculated by the harmonic theory of Allen and Feldman, in r²SCAN+rVV10 without spin, by our plane-wave PAW DFT code. That relaxed the cell's atoms again at its volume, to 0.003 eV/Å, and found its force constants by perturbation theory, at 500 eV and Γ. They were interpolated to 4×4×4 wavevectors, with the long-ranged forces of the Born charges. A mode's diffusivity sums its couplings to the others by the heat flux, and we gave that sum's delta function a Gaussian's standard deviation of 1.2 meV, which is four spacings of the lower half of the modes. The modes have Bose–Einstein statistics, and the structure is frozen at every temperature. Anharmonicity, the long free paths of sound waves, any electrons' heat and a film's interfaces are left out.", "known_error": "It usually reads low, and it failed its check on films. For about 55 bulk oxide glasses at room temperature, it gave a median 0.8 of the measured value, and 0.65 to 1.1 for eight in ten. About a quarter of those were measured as diffusivities, which we multiplied by our own heat capacities. For 19 oxide and nitride films the median was 0.8 too, but that range was 0.5 to 1.6, and it predicted the changes between one laboratory's films no better than assuming none. In–Zn and In–Ga–Zn oxides read 0.45 to 0.75, and no oxide of Hf or Zr could be checked. Other temperatures are nearly unchecked, and the cold values can be much lower still, as Si₃N₄'s was at 100 K.", "cautions": ["Some of these results are doubtful; see the notes after them."], "at_300_k_w_per_m_k": 1.01, "along_x_y_and_z_at_300_k_w_per_m_k": [0.979, 1.09, 0.97], "by_temperature_w_per_m_k": {"100 K": 0.528, "150 K": 0.731, "200 K": 0.864, "250 K": 0.952, "300 K": 1.01, "400 K": 1.09, "500 K": 1.13, "600 K": 1.15}, "notes_on_the_results": {"cautions": ["In this cell, some interpolated modes away from Γ are imaginary, and are left out."]}}, "dielectric_response": {"method": "Perturbation theory in r²SCAN+rVV10 by our DFT code, on a shifted 2×2×2 mesh, with the ions' part from the harmonic modes at Γ. One soft mode can dominate that part in a cell.", "known_error": "These weren't themselves checked against measurements. In 356 oxide cells both constants were a median 2% above those of a method in VASP, whose static constant erred by about 25% against measured oxides. That one was 1.6 to 1.8 times too high for five of nine films with much La or Zr, and only 0.4 to 0.6 of the four highest measured constants, those of Nb₂O₅, SrTa₂O₆, LaLuO₃ and a bismuth borate.", "electronic_dielectric_constant": 2.8, "static_dielectric_constant": 10.9, "mean_born_charges_e": {"Al": 2.48, "Ca": 2.29, "Mg": 1.87, "O": -1.87, "Si": 3.02}}, "run_times": ["r²SCAN+rVV10 relaxation, perturbation theory with a field and Allen–Feldman sums in our DFT code (98 atoms): 570 s on 16 vCPUs (AMD EPYC)."]}